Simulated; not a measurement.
{"formula": "Er2Cu2O5", "space_group": "Pna2_1", "property": "band gap", "method": {"name": "HSE06, without phonons or spin–orbit coupling", "program": "our DFT code", "known_error": "In our tests on nine magnetic oxides of copper, HSE06's gap was always wider than the measured one, by 1.4 eV on average."}, "notes": ["HSE06's band edges were sought on its k-mesh, at points where the ground state's bands lie at or near their edges, and where its own levels pointed to a narrower gap. So a place that symmetry doesn't fix is usually taken from those bands, and is only rough.", "Real 4f levels can lie within the gap, and absorb light below it.", "Excitations within a partly filled d shell can absorb light far below this gap.", "Coordinates of k are in the reciprocal axes of the conventional cell.", "The remaining notes are on the crystal's structure and ground state.", "Er is calculated as trivalent, with its 4f electrons held in the core, so their moment and levels are left out. Its PAW file is pslibrary's, regenerated with an added f projector that was set by agreement with VASP.", "r²SCAN can choose the wrong magnetic order, or give one to a crystal that really has none."], "structure": {"cell": {"a": 10.733, "b": 3.448, "c": 12.366}, "sites": [["Er", "4a", 0.0428, 0.2192, 0], ["Er", "4a", 0.2075, 0.2184, 0.3287], ["Cu", "4a", 0.0113, 0.3426, 0.7169], ["Cu", "4a", 0.2381, 0.153, 0.6125], ["O", "4a", 0.0718, 0.2792, 0.5664], ["O", "4a", 0.0759, 0.7247, 0.3561], ["O", "4a", 0.1248, 0.3335, 0.1644], ["O", "4a", 0.1744, 0.7212, 0.9734], ["O", "4a", 0.1774, 0.215, 0.7635]], "relaxed_in": "r²SCAN", "starting_structure": "a measured one from the Crystallography Open Database"}, "values": {"band_gap_eV": 3.62, "gap_type": "indirect, but nearly direct", "valence_top_at": "zone-boundary point k = (0, 0, 0.5)", "conduction_bottom_at": "zone-boundary point k = (0.5, 0, 0)", "least_direct_gap_eV": 3.65, "least_direct_gap_at": "near k = (0.33, 0, 0.5)", "sizes_of_the_largest_moments_within_atomic_spheres_μB": {"Cu": 0.71, "O": 0.14}}, "ground_state": {"method": "r²SCAN", "program": "our DFT code", "energy_above_hull_meV_per_atom": 30, "band_gap_eV": 1.46, "magnetic_order_without_4f_moments": "antiferromagnetic"}, "run_times": {"this_property": ["Our DFT code, HSE06 single point with band energies (36 atoms, 24 k-points, bands at 9 k-points, spin-polarised): 22 min on 32 vCPUs (AMD EPYC)."]}}